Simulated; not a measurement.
{"property": "capture of carriers at a defect's level", "host": "rock-salt MgO", "formula": "MgO", "space_group": "Fm-3m", "defect": "Au on a site of Mg", "symbol": "Au_Mg", "level": "(+1/0)", "series": ["Capture at the levels of Au_Mg in rock-salt MgO", "Capture at the (+1/0) level of Au_Mg in rock-salt MgO, alone and with a neighbouring defect", "Capture at the (+1/0) level of defects on a site of Mg in rock-salt MgO", "Capture at the (+1/0) level of Au on a cation's site, in several hosts"], "method": "Every value is calculated by DFT, and not measured, in our plane-wave PAW DFT code. Each is under its method's name: the screened hybrid HSE06; DD-r²SCAN, which is r²SCAN with a share of 1/ε∞ = 0.333 of unscreened exact exchange; the middle-range hybrid HISS; or plain r²SCAN, whose gap is too narrow. The cell has 160 sites, on r²SCAN's lattice, with one mean-value k-point and smooth cutoffs centred on 510 eV (HSE06 and HISS) and 540 eV (DD-r²SCAN and r²SCAN). Each charge's start came from a search of many sites, shapes and spins in r²SCAN and HSE06. HSE06 relaxed those starts. To find two states that a downhill path joins, one charge's structure is then given the other charge and relaxed. Each method relaxed both states at those spins, and followed each along the line through the minima, with closed shells kept unpolarised. Lower electronic states were searched for at both minima's structures, and not at the other points. The points take a looser SCF tolerance than the default, which moved a test's energy by under 0.2 meV. Where the carrier leaves its orbital on the defect, the difference of the two curves is extended as a straight line. Levels have Kumagai and Oba's correction (Phys. Rev. B 89, 195205), and count from that method's own band edges. The ions beyond the cell are added, as a second vibration that a point charge displaces, to the relaxation energies, Huang–Rhys factors, light, barriers and cross-sections. Cross-sections follow Alkauskas, Yan and Van de Walle (Phys. Rev. B 90, 075202), on each method's anharmonic curves. All take HSE06's electron–phonon coupling with the bands within 26 meV of the edge, uncorrected for the cell's charge, and a point charge's Sommerfeld factor at HSE06's harmonic mean mass. That analysis is by our own code. There is no spin–orbit coupling, dispersion term, vibrational entropy or narrowing of the gap by vibrations.", "lab_check": {"result": "This kind missed most of the marks that were set before it was compared with measurements. Only its levels passed. The figures are HSE06's, mostly for Si, Ge and GaN, and no gate oxide or silicon nitride was checked.", "levels": "Passed in HSE06 and DD-r²SCAN, and missed in the other two. 55 of 57 were found, and missed by 0.13 eV on average (10% of the gap), and by up to 0.67. DD-r²SCAN's missed by 0.13, HISS's by 0.18 and r²SCAN's by 0.28. Differences within a host missed by 0.14 eV, which is 90% of their mean size, though those over 0.2 eV had the right sign in 93% of pairs. The only three in oxides (Ga₂O₃ and ZnO) were all about 0.4 eV too shallow (34 to 71% of their depth). HSE06's gaps of GaN and AlN are 8% too narrow, and the other hybrids' 5 to 16% too wide. Oxides' gaps may be further off.", "relaxation_energies": "Missed. 20 were too large by 0.17 eV on average (53% of the measured mean), as an offset and not a factor, and the other hybrids' were larger still. In GaN about 0.07 eV of that comes from how the measured ones are defined. Changes within a host were good to 28%, and those over 0.1 eV had the right sign in 96% of pairs. Ten phonon energies were 37% too low, largely as they leave out the ions beyond the cell.", "light": "Missed. All 16 energies were too low, by 0.45 eV on average (17%; DD-r²SCAN's missed by 12% and HISS's by 11%) and by up to 1.3 in ZnO, though changes over 0.2 eV within a host all had the right sign. Ten widths in GaN were within 11% on average, but their order was unreliable.", "cross_sections": "Missed badly. 30 of 44 got a value. The 16 that release under three times their relaxation energy were off by a median factor of 10, and by up to 10⁵. The other 14 were off by a median factor of about 6,000, and by up to 10¹⁰ or more, nearly all too low, as were all 7 at attractive centres.", "barriers": "Missed. The cross-sections' own had a value for only 11, which missed by 0.02 eV on average, or as much as their size. Of the 16 classical barriers on the curves, 8 were under 0.1 eV, and the rest were 0.12 to 2.3 eV. So a high barrier or a small cross-section here doesn't show that the real capture is slow."}, "known_error": "A random sample, of 69 levels of 25 defects, was repeated in HSE06 in a cell about twice as large, at one k-point. In gaps over 2 eV the levels moved by 0.3% of the gap on average, the relaxation energies by 1.5% of their mean and the barriers by 5% of theirs. In narrower gaps those were 1.3%, 7% and 27%, the last mostly in a few cases. Cross-sections typically moved under twofold, but at worst by over 10⁵ (in Ge). By the later, fuller set of those repeats, about one in nine distances between the minima, and one in seven Huang–Rhys factors, moved by 10% or more. Searching 26 crossings in all coordinates changed their barriers by about 20% of their mean, and lowered 5 by over 0.1 eV. In a small cell, VASP's HSE06 repeated 172 sums of the two relaxation energies to 0.3% of their mean in the wider gaps, and to 0.5% in the narrower. In one more it ended in another electronic state, and was 55% higher. A barrier that rests on an extended curve is rough. Searching 47 defects again, with three times the random moves, found a state that was over 0.1 eV lower at 5 of their 154 stable charges (3%), all in oxides.", "definitions": "Q is the mass-weighted distance along the straight line from the higher charge's minimum (x = 0) to the lower's (x = 1). A charge's relaxation energy is its energy at the other's structure above its own minimum. Its phonon energy is from the cell's curvature along Q about that minimum, and its Huang–Rhys factor counts the phonons in its relaxation. A barrier on the curves is the least classical energy at which the two states meet, with the carrier at its band's edge. Tunnelling or a crossing off the line can make a real activation energy far lower, and a repulsive centre's field adds to it. Marcus's is (released − λ)²/4λ, for the mean relaxation energy λ, where the two are within twofold. A capture is inverted if it releases more than the final charge's relaxation energy. Light's energies are vertical ones, between the level and that band's edge. They're given where they lie in the gap and both charges keep the carrier on the defect, and don't show that it glows. A width is at half height, for a Gaussian. It takes one vibration along the line for all those in the cell, and so is narrower than they would give wherever soft and stiff ones both take part. A cross-section is for direct capture by many phonons alone, into one final structure, and is the coefficient over √(3kT/m), with the density-of-states mass. It leaves out capture through excited or hydrogen-like states, other vibrations, Auger capture and light, so a real one can be far larger. The carrier is taken to be in its band, though many oxides trap holes by themselves. A host's atom between the sites, with an empty site beside it, has sometimes just swung aside by about 1 Å, with its bonds whole. A small v is a vacancy.", "notes_with_values_in_HSE06_unless_they_name_another_method": ["Some of these results are doubtful; see the notes after them."], "band_gap_eV": {"HSE06": 6.54, "DD-r²SCAN": 8.62, "HISS": 7.81, "r²SCAN": 5.69}, "level_above_valence_band_eV": {"HSE06": 2.41, "DD-r²SCAN": 3.42, "HISS": 2.94, "r²SCAN": 1.82}, "distance_between_the_minima_u½Å": {"HSE06": 1.53, "DD-r²SCAN": 1.6, "HISS": 1.6, "r²SCAN": 1.47}, "longest_move_of_an_atom_Å": {"HSE06": 0.2, "DD-r²SCAN": 0.2, "HISS": 0.21, "r²SCAN": 0.18}, "part_of_each_relaxation_energy_from_ions_beyond_the_cell_eV": 0.42, "states": [{"charge": 1, "net_spin_μB": 2, "structure_in_HSE06": "One Au lies on a 6-fold site of Mg, with 6 O at 2.17 Å.", "relaxation_energy_eV": {"HSE06": 1.25, "DD-r²SCAN": 1.35, "HISS": 1.37, "r²SCAN": 1.17}, "phonon_energy_meV": {"HSE06": 56, "DD-r²SCAN": 57, "HISS": 58, "r²SCAN": 56}, "Huang_Rhys_factor": {"HSE06": 19.0, "DD-r²SCAN": 21.0, "HISS": 21.0, "r²SCAN": 18.0}}, {"charge": 0, "net_spin_μB": 1, "structure_in_HSE06": "One Au lies on a 6-fold site of Mg, with 6 O at 2.19 to 2.37 Å.", "relaxation_energy_eV": {"HSE06": 1.35, "DD-r²SCAN": 1.46, "HISS": 1.48, "r²SCAN": 1.26}, "phonon_energy_meV": {"HSE06": 58, "DD-r²SCAN": 59, "HISS": 59, "r²SCAN": 58}, "Huang_Rhys_factor": {"HSE06": 21.0, "DD-r²SCAN": 22.0, "HISS": 23.0, "r²SCAN": 19.0}}], "electron_capture": {"reaction": "Au_Mg(+1) + e⁻ → Au_Mg(0)", "centre": "attractive", "energy_released_eV": {"HSE06": 4.13, "DD-r²SCAN": 5.2, "HISS": 4.87, "r²SCAN": 3.87}, "barrier_rests_on_an_extended_curve_in": "HSE06, DD-r²SCAN, HISS and r²SCAN", "barrier_on_the_curves_eV": {"DD-r²SCAN": "over 2.5"}, "Marcus's_barrier_eV": {"HSE06": 1.54, "DD-r²SCAN": "over 2.5", "HISS": 2.08, "r²SCAN": 1.46}, "emitted_light_eV": {"HSE06": 2.78, "DD-r²SCAN": 3.74, "HISS": 3.39, "r²SCAN": 2.61}, "absorbed_light_that_frees_the_carrier_eV": {"HSE06": 5.38, "DD-r²SCAN": 6.55, "HISS": 6.24, "r²SCAN": 5.04}, "doubts_on_the_cross_section": "In HSE06 the capture releases over three times its relaxation energy, where one vibration gives far too little, and other routes usually take over. An attractive centre often captures much faster through its hydrogen-like states.", "direct_multiphonon_cross_section_at_300_K_cm²": {"HSE06": 1.9e-23, "DD-r²SCAN": "under 1e-24", "HISS": "under 1e-24", "r²SCAN": 1e-22}, "in_HSE06": {"coupling_eV_per_u½Å": 0.18, "coupling_taken_at": "Au_Mg(0)", "Sommerfeld_factor_at_300_K": 9.9, "coefficient_at_300_K_cm³_per_s": 3.7e-16, "cross_section_cm²": {"150 K": 5.9e-24, "450 K": 1.9e-22}, "its_activation_energy_near_300_K_eV": 0.11}}, "hole_capture": {"reaction": "Au_Mg(0) + h⁺ → Au_Mg(+1)", "centre": "neutral", "energy_released_eV": {"HSE06": 2.41, "DD-r²SCAN": 3.42, "HISS": 2.94, "r²SCAN": 1.82}, "Marcus's_barrier_eV": {"HSE06": 0.24, "DD-r²SCAN": 0.72, "HISS": 0.4, "r²SCAN": 0.08}, "emitted_light_eV": {"HSE06": 1.16, "DD-r²SCAN": 2.07, "HISS": 1.57, "r²SCAN": 0.65}, "its_width_at_0_K_eV": {"HSE06": 0.66, "DD-r²SCAN": 0.68, "HISS": 0.69}, "absorbed_light_that_frees_the_carrier_eV": {"HSE06": 3.76, "DD-r²SCAN": 4.89, "HISS": 4.42, "r²SCAN": 3.08}, "doubts_on_the_cross_section": "The coupling along the line is very weak, as it is where symmetry forbids it, so other vibrations, or a band just past the edge, may carry the capture.", "direct_multiphonon_cross_section_at_300_K_cm²": {"HSE06": 6e-23, "DD-r²SCAN": "under 1e-24", "HISS": 2e-24, "r²SCAN": 1.3e-21}, "in_HSE06": {"coupling_eV_per_u½Å": 0.0002, "coupling_taken_at": "Au_Mg(0)", "Sommerfeld_factor_at_300_K": 1.0, "coefficient_at_300_K_cm³_per_s": 4.7e-16, "cross_section_cm²": {"150 K": 4.7e-23, "450 K": 1.1e-22}, "its_activation_energy_near_300_K_eV": 0.03}}, "agreement_between_methods": {"the_level_lies": {"in the gap's lower half": "HSE06, DD-r²SCAN, HISS and r²SCAN"}, "the_lower_barrier_on_the_curves_is": {"the hole's": "HSE06, DD-r²SCAN, HISS and r²SCAN"}, "the_electron's_capture_is": {"inverted": "HSE06, DD-r²SCAN, HISS and r²SCAN"}, "the_hole's_capture_is": {"inverted": "HSE06, DD-r²SCAN, HISS and r²SCAN"}, "range_of_λ_among_the_hybrids_as_percent_of_its_mean": 9}, "atoms_in_HSE06": {"orbital_that_takes_the_carrier": "By Löwdin's projections at x = 0.5 and one k-point, which can make like atoms differ, it has 42% on Au1 (mostly d), 19% on O3 (mostly p) and 19% on O2 (mostly p), and 0% on the half of the atoms that is furthest from the defect.", "bonds_and_near_distances_that_change_most_Å_from_+1_to_0": ["O2–Au1 2.170 → 2.366", "O3–Au1 2.170 → 2.365", "Mg5–O2 2.086 → 1.934", "Mg4–O3 2.086 → 1.934", "O8–Mg2 2.074 → 2.120", "Mg1–O7 2.074 → 2.119"], "columns": "atom | place at x = 0, in Å from the defect's middle | move to x = 1, in Å | moments at x = 0 and 1, in μB | Bader charges likewise", "nearest_atoms": ["Au1 | 0.00 0.00 0.00 | 0.00 0.00 0.00 | 0.90 0.53 | 1.09 0.76", "O1 | 2.17 0.00 0.00 | 0.02 0.00 0.00 | 0.16 0.11 | -1.51 -1.55", "O2 | 0.00 0.00 -2.17 | 0.00 0.00 -0.20 | 0.16 -0.01 | -1.51 -1.65", "O3 | 0.00 0.00 2.17 | 0.00 0.00 0.20 | 0.16 -0.01 | -1.51 -1.65", "O4 | -2.17 0.00 0.00 | -0.02 0.00 0.00 | 0.16 0.11 | -1.51 -1.55", "O5 | 0.00 -2.17 0.00 | 0.00 -0.02 0.00 | 0.16 0.11 | -1.51 -1.55", "O6 | 0.00 2.17 0.00 | 0.00 0.02 0.00 | 0.16 0.11 | -1.51 -1.55", "Mg4 | 0.00 0.00 4.26 | 0.00 0.00 0.04 | 0.01 0.00 | 1.74 1.73", "Mg5 | 0.00 0.00 -4.26 | 0.00 0.00 -0.04 | 0.01 0.00 | 1.74 1.73", "O7 | 4.21 0.00 2.10 | 0.00 0.00 0.01 | 0.00 0.00 | -1.73 -1.74", "O8 | -4.21 0.00 -2.10 | 0.00 0.00 -0.01 | 0.00 0.00 | -1.73 -1.74"]}, "curves_in_HSE06": {"columns": "x | Q in u½Å | the cell's energy in eV above its own minimum, of Au_Mg(+1) | of Au_Mg(0). Brackets mark a point that the curve leaves out, as one charge's electrons are changing their state there or before it, and a dash one that wasn't obtained.", "points": ["-1.56 | -2.39 | 2.636 | (5.073)", "-1.18 | -1.82 | 1.426 | (3.523)", "-0.80 | -1.23 | 0.618 | (2.343)", "-0.40 | -0.62 | 0.150 | (1.478)", "0.00 | 0.00 | 0.000 | (0.930)", "0.25 | 0.38 | 0.054 | 0.526", "0.50 | 0.77 | 0.213 | 0.234", "0.75 | 1.15 | 0.473 | 0.059", "1.79 | 2.75 | 2.592 | 0.607", "2.19 | 3.36 | (3.818) | 1.412", "2.60 | 3.99 | – | 2.618"]}, "host_crystal": {"primitive_cell_Å": ["2.1019 -2.1019 0.0000", "-2.1019 0.0000 -2.1019", "2.1019 2.1019 0.0000"], "supercell_matrix": [[1, 4, 5], [-1, -2, 3], [3, -2, -1]], "nearest_image_Å": 12.6, "means_over_directions_in_r²SCAN": {"optical_permittivity": 3.01, "static_permittivity": 9.8, "mean_longitudinal_optical_phonon_meV": 89}, "masses_of_one_band_and_valley_in_HSE06": {"electron": {"density_of_states": 0.36, "harmonic_mean": 0.36}, "hole": {"density_of_states": 2.3, "harmonic_mean": 0.86}}}, "notes_on_the_results": {"notes_with_values_in_HSE06_unless_they_name_another_method": ["In the search for starts Au_Mg(+1) had another spin within 0.1 eV, so its spin is undecided.", "In HSE06, DD-r²SCAN, HISS and r²SCAN the carrier changes its orbital on the defect between the minima. The curves keep to one orbital, so barriers beyond that change are less sure."]}, "run_times": ["HSE06 relaxation and search for lower electronic states in our DFT code, 3 runs (160 atoms): 20 to 29 s each on one H100.", "HSE06 in our DFT code: both charges' relaxations, the points of both curves, and the searches for lower electronic states (160 atoms): 250 s on one H100.", "HSE06 relaxation of the perfect supercell, and band edges in the primitive cell, in our DFT code (160 atoms): 14 s on one H200.", "HSE06 electron–phonon couplings with the band edges in our DFT code (160 atoms): 140 s on one H100.", "DD-r²SCAN in our DFT code: both charges' relaxations, the points of both curves, and the searches for lower electronic states (160 atoms): 346 s on one H100.", "DD-r²SCAN relaxation of the perfect supercell, and band edges in the primitive cell, in our DFT code (160 atoms): 20 s on one H200.", "HISS in our DFT code: both charges' relaxations, the points of both curves, and the searches for lower electronic states (160 atoms): 264 s on one H100.", "HISS relaxation of the perfect supercell, and band edges in the primitive cell, in our DFT code (160 atoms): 35 s on one H200.", "r²SCAN in our DFT code: both charges' relaxations, the points of both curves, and the searches for lower electronic states (160 atoms): 1,043 s on 32 vCPUs (AMD EPYC 9755).", "r²SCAN relaxation of the perfect supercell, and band edges in the primitive cell, in our DFT code (160 atoms): 13 s on 32 vCPUs (AMD EPYC)."]}